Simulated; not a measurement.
{"series": "Reductive elimination of H–OH from MH2(OH), in the gas", "what_changes": "the central atom, M", "about": "These values are gathered from the members' own records, and the series may have further members that aren't given here. A pair of members is compared in the methods that have both. The methods disagree on it if two put it in opposite orders, each by more than any stated margin, and it's otherwise too close to tell if one is within that margin. Signs are counted likewise. A percentage is null where the mean size is within the margin. Agreement between methods doesn't show that they're right.", "quantities": [{"quantity": "the reaction's enthalpy at 298 K, in kJ/mol", "methods_and_checks": ["Single points, in Gaussian bases, on PBE0-D3(BJ) structures, with shared vibrational and spin–orbit terms. CCSD(T) is in a triple-zeta basis, with MP2's correction to quadruple zeta. A member may never have been made. The check that follows covers only the members that are marked as within it. On 16 measured enthalpies of reductive elimination (of H2, CH4, SiH4 or a halogen, mostly from groups 13 and 14), ωB97M-V is off by a mean of 11 kJ/mol (3.7%), and passes the marks that were set beforehand."], "members": [{"member": "BH2(OH)", "note": "The DFT code warned of the saddle in r²SCAN-D4 (changed spin, unstable start), so that method's value is less sure. Its own record has more doubts.", "ωB97M-V": 487.9, "PBE0-D3(BJ)": 505.4, "r²SCAN-D4": 509.5, "ωB97M(2)": 492.6, "CCSD(T)": 468.2}, {"member": "AlH2(OH)", "ωB97M-V": 248.4, "PBE0-D3(BJ)": 249.7, "r²SCAN-D4": 274.9, "ωB97M(2)": 250.2, "CCSD(T)": 249.9}, {"member": "GaH2(OH)", "ωB97M-V": 120.5, "PBE0-D3(BJ)": 125.8, "r²SCAN-D4": 145.6, "ωB97M(2)": 130.7, "CCSD(T)": 121.3}, {"member": "InH2(OH)", "ωB97M-V": 43.5, "PBE0-D3(BJ)": 38.2, "r²SCAN-D4": 54.6, "ωB97M(2)": 43.1, "CCSD(T)": 29.0}, {"member": "PH2(OH)", "ωB97M-V": 210.8, "PBE0-D3(BJ)": 196.3, "r²SCAN-D4": 194.8, "ωB97M(2)": 203.0, "CCSD(T)": 191.8}, {"member": "AsH2(OH)", "ωB97M-V": 117.8, "PBE0-D3(BJ)": 118.7, "r²SCAN-D4": 120.7, "ωB97M(2)": 124.5, "CCSD(T)": 111.2}, {"member": "SbH2(OH)", "ωB97M-V": 85.0, "PBE0-D3(BJ)": 83.7, "r²SCAN-D4": 86.5, "ωB97M(2)": 89.5, "CCSD(T)": 78.8}, {"member": "BiH2(OH)", "note": "BiH has a degenerate ground state, whose spin–orbit lowering (about 30 kJ/mol to first order) is treated only roughly, and may be missed in part or wholly. Every method shares that error.", "ωB97M-V": -8.9, "PBE0-D3(BJ)": -7.1, "r²SCAN-D4": -3.6, "ωB97M(2)": -5.8, "CCSD(T)": -12.5}], "agreement": {"margin": 4.0, "all methods": {"on_each_member's_sign": {"agree": 7, "disagree": 0, "too_close_to_tell": 1}, "on_each_pair's_order": {"agree": 27, "disagree": 0, "too_close_to_tell": 1}}, "PBE0-D3(BJ) against ωB97M-V": {"on_each_member's_sign": {"agree": 8, "disagree": 0}, "on_each_pair's_order": {"agree": 27, "disagree": 0, "too_close_to_tell": 1}, "mean_difference": 0.712, "mean_absolute_difference_as_percent_of_the_mean_size": 3.6, "mean_absolute_difference_in_changes_between_members_as_percent_of_their_mean_size": 5.9}, "r²SCAN-D4 against ωB97M-V": {"on_each_member's_sign": {"agree": 7, "disagree": 0, "too_close_to_tell": 1}, "on_each_pair's_order": {"agree": 27, "disagree": 0, "too_close_to_tell": 1}, "mean_difference": 9.75, "mean_absolute_difference_as_percent_of_the_mean_size": 8.3, "mean_absolute_difference_in_changes_between_members_as_percent_of_their_mean_size": 9.8}, "ωB97M(2) against ωB97M-V": {"on_each_member's_sign": {"agree": 8, "disagree": 0}, "on_each_pair's_order": {"agree": 27, "disagree": 0, "too_close_to_tell": 1}, "mean_difference": 2.85, "mean_absolute_difference_as_percent_of_the_mean_size": 3.0, "mean_absolute_difference_in_changes_between_members_as_percent_of_their_mean_size": 3.5}, "CCSD(T) against ωB97M-V": {"on_each_member's_sign": {"agree": 8, "disagree": 0}, "on_each_pair's_order": {"agree": 27, "disagree": 0, "too_close_to_tell": 1}, "mean_difference": -8.41, "mean_absolute_difference_as_percent_of_the_mean_size": 5.4, "mean_absolute_difference_in_changes_between_members_as_percent_of_their_mean_size": 5.7}}}, {"quantity": "the saddle point's enthalpy over the separate reactants at 298 K, in kJ/mol", "methods_and_checks": ["Single points, in Gaussian bases, on PBE0-D3(BJ) structures, with shared vibrational and spin–orbit terms. CCSD(T) is in a triple-zeta basis, with MP2's correction to quadruple zeta. A member may never have been made. The check that follows covers only the members that are marked as within it. A check on 9 measured activation energies (of β-hydride elimination from alkyls of B, Al and Ga, and of the decay of SiH4, Si2H6 and GeH4) missed its marks, as only 5 gave a saddle in PBE0. With ωB97M-V added for such saddles, 9 of the same cases give one, and ωB97M-V is off by a mean of 10 kJ/mol (6.3%), and most on Si2H6, whose saddle lies under its products. Its changes between like molecules are 83% off, and too few are clear for a verdict."], "members": [{"member": "BH2(OH)", "note": "In enthalpy the saddle lies below the separate products, so parting those takes more than this barrier. The DFT code warned of the saddle in r²SCAN-D4 (changed spin, unstable start), so that method's value is less sure. Its own record has more doubts.", "ωB97M-V": 468.4, "PBE0-D3(BJ)": 468.6, "r²SCAN-D4": 467.0, "ωB97M(2)": 479.0, "CCSD(T)": 470.9}, {"member": "AlH2(OH)", "ωB97M-V": 307.0, "PBE0-D3(BJ)": 292.5, "r²SCAN-D4": 294.0, "ωB97M(2)": 314.0, "CCSD(T)": 310.8}, {"member": "GaH2(OH)", "ωB97M-V": 242.5, "PBE0-D3(BJ)": 231.6, "r²SCAN-D4": 226.7, "ωB97M(2)": 249.3, "CCSD(T)": 244.0}, {"member": "InH2(OH)", "ωB97M-V": 193.9, "PBE0-D3(BJ)": 177.9, "r²SCAN-D4": 170.8, "ωB97M(2)": 193.9, "CCSD(T)": 185.7}, {"member": "PH2(OH)", "note": "The saddle is a singlet, and leads to products of that spin or to their complex. Reaching the triplet product needs a change of spin, and a saddle in that spin may lie lower.", "ωB97M-V": 270.6, "PBE0-D3(BJ)": 265.0, "r²SCAN-D4": 260.6, "ωB97M(2)": 273.2, "CCSD(T)": 271.8}, {"member": "AsH2(OH)", "note": "The saddle is a singlet, and leads to products of that spin or to their complex. Reaching the triplet product needs a change of spin, and a saddle in that spin may lie lower.", "ωB97M-V": 217.9, "PBE0-D3(BJ)": 211.7, "r²SCAN-D4": 205.6, "ωB97M(2)": 219.5, "CCSD(T)": 214.7}, {"member": "SbH2(OH)", "note": "The saddle is a singlet, and leads to products of that spin or to their complex. Reaching the triplet product needs a change of spin, and a saddle in that spin may lie lower.", "ωB97M-V": 205.2, "PBE0-D3(BJ)": 195.7, "r²SCAN-D4": 190.5, "ωB97M(2)": 204.7, "CCSD(T)": 199.6}, {"member": "BiH2(OH)", "note": "The saddle is a singlet, and leads to products of that spin or to their complex. Reaching the triplet product needs a change of spin, and a saddle in that spin may lie lower. BiH has a degenerate ground state, whose spin–orbit lowering (about 30 kJ/mol to first order) is treated only roughly, and may be missed in part or wholly. Every method shares that error.", "ωB97M-V": 158.3, "PBE0-D3(BJ)": 149.8, "r²SCAN-D4": 145.7, "ωB97M(2)": 156.3, "CCSD(T)": 151.9}], "agreement": {"margin": 4.0, "all methods": {"on_each_member's_sign": {"agree": 8, "disagree": 0}, "on_each_pair's_order": {"agree": 28, "disagree": 0}}, "PBE0-D3(BJ) against ωB97M-V": {"on_each_member's_sign": {"agree": 8, "disagree": 0}, "on_each_pair's_order": {"agree": 28, "disagree": 0}, "mean_difference": -8.88, "mean_absolute_difference_as_percent_of_the_mean_size": 3.5, "mean_absolute_difference_in_changes_between_members_as_percent_of_their_mean_size": 5.9}, "r²SCAN-D4 against ωB97M-V": {"on_each_member's_sign": {"agree": 8, "disagree": 0}, "on_each_pair's_order": {"agree": 28, "disagree": 0}, "mean_difference": -12.9, "mean_absolute_difference_as_percent_of_the_mean_size": 5.0, "mean_absolute_difference_in_changes_between_members_as_percent_of_their_mean_size": 6.4}, "ωB97M(2) against ωB97M-V": {"on_each_member's_sign": {"agree": 8, "disagree": 0}, "on_each_pair's_order": {"agree": 28, "disagree": 0}, "mean_difference": 3.26, "mean_absolute_difference_as_percent_of_the_mean_size": 1.5, "mean_absolute_difference_in_changes_between_members_as_percent_of_their_mean_size": 5.0}, "CCSD(T) against ωB97M-V": {"on_each_member's_sign": {"agree": 8, "disagree": 0}, "on_each_pair's_order": {"agree": 28, "disagree": 0}, "mean_difference": -1.8, "mean_absolute_difference_as_percent_of_the_mean_size": 1.6, "mean_absolute_difference_in_changes_between_members_as_percent_of_their_mean_size": 5.2}}}]}